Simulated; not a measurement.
{"formula": "W3Fe3N", "space_group": "Fd-3m", "property": "dilute substitutional solute", "of": {"solute": "Ga"}, "method": {"name": "r²SCAN supercell, relaxed in a fixed cell and corrected for its strain", "program": "dft", "known_error": "In pure non-magnetic metals, plain r²SCAN missed 22 measured heats of solution by 0.13 eV on average and up to 0.5, 32 changes of volume by 0.6 Å³ and up to 3.8, with transition metals' the worst, and 18 bindings with a vacancy by 0.07 eV and up to 0.2, and all three heats at saturation were 0.3 to 0.7 eV too high; no compound was checked; no magnet was checked in this functional."}, "notes": ["One atom of Ga took the place of one of Fe or W or N in a ferromagnetic supercell of 112 atoms that repeats every 11.1 Å, and the atoms were relaxed in the fixed cell. Each of four unlike sites was calculated.", "An element's sites are numbered in the order in which the structure lists them.", "The values leave out spin–orbit coupling.", "The remaining notes are on the crystal's structure and ground state.", "r²SCAN can give a metal moments that are too large, or that the real one lacks, and can choose the wrong order.", "r²SCAN puts the magnetic metals Cr, Fe and Co too low in energy beside many of their compounds, so this crystal's energy above the hull may be too high."], "caution": "Some of these results are doubtful; see the notes after them.", "structure": {"origin_choice": 2, "cell": {"a": 11.128}, "sites": [["W", "48f", 0.4282, 0.125, 0.125], ["Fe", "16c", 0, 0, 0], ["Fe", "32e", 0.2069, 0.2069, 0.2069], ["N", "16d", 0.5, 0.5, 0.5]], "relaxed_in": "r²SCAN", "starting_structure": "a calculated one from the Materials Project"}, "values": {"replaces": "Fe", "site": ["Fe", "16c", 0, 0, 0], "heat_of_solution_from_its_element_eV": -0.68, "chemical_potential_of_the_replaced_atom_for_that_heat_from_its_element_eV": 0.0, "heat_of_solution_at_saturation_eV": -0.14, "change_of_volume_Å3_per_solute_atom": 2.0}, "ground_state": {"method": "r²SCAN", "program": "dft", "energy_above_hull_meV_per_atom": 92, "magnetic_order": "ferromagnetic"}, "notes_on_the_results": {"notes": ["Its heat of solution on Fe1 is −0.68 eV, counted from α-Ga (space group Cmce), so dissolving it gives off heat. By these energies the host lies above a mixture of other phases, and so can't grow in equilibrium. The conditions that those would set stand in for its growth, with a chemical potential, counted from the element at 0 K, of 0.00 eV for Fe. Those conditions are richer in its gas than 1 bar at 1000 K, so that limit isn't kept here. The heat would be −0.46 eV on Fe2, 0.53 eV on W and 3.68 eV on N. At saturation the heat on Fe1 is −0.14 eV, with chemical potentials, counted from the elements at 0 K, of −0.54 eV for Ga and 0.00 eV for Fe, in equilibrium with elemental Fe, elemental W, solid WN from OQMD and solid Fe₅Ga (structure by analogy). That heat depends on how stable solid WN and solid Fe₅Ga really are, for which only a predicted structure was used. With little or no cost even then, it may dissolve far beyond the dilute limit, or form a compound that isn't listed. The host lies 92 meV per atom above its competing phases of other formulas, and is taken as level with them for the chemical potentials, which is a convention: setting them by the host and some of those phases could move a heat by many times that much.", "With the Ga on Fe1, relaxing moves the nearest atoms: 6 Fe by 0.04 Å outwards; 6 W by 0.01 Å outwards. The Ga stays on the site, and as nearest neighbours has 6 Fe at 2.44 Å and 6 W at 2.80 Å. By the cell's stress and the host's bulk modulus, each atom of Ga would swell the crystal by 2.0 Å³, or 16% of a mean atom's volume. The Ga has next to no moment. It changes the crystal's net moment by −2.12 μB.", "On Fe2 the Ga would change the volume by +1.0 Å³, and has 6 Fe at 2.44 to 2.57 Å and 6 W at 2.69 to 2.80 Å. On W it would change the volume by +0.5 Å³, and has 2 N at 2.41 Å, 6 Fe at 2.61 Å and 4 W at 2.87 Å. On N it would change the volume by +10.8 Å³, ends 1.20 Å off the site, and has 6 W at 2.37 to 2.82 Å.", "No site between the atoms was calculated. Each cell was relaxed again after the Ga had been pushed 0.3 Å off its place, so that no symmetry could hold it. That lowered the cell's energy by 0.68 eV for the lone Ga on N, and the results above are for that form. A lower form may still have been missed. Zero-point motion and the entropy of vibrations are left out."]}, "run_times": {"this_property": ["Choice of a supercell, 2 runs: 1 to 2 s each on 16 vCPUs.", "r²SCAN single point (28 atoms, 432 k-points, spin-polarised): 1.8 min on 4 vCPUs (Intel Xeon Platinum 8488C).", "r²SCAN single point, 6 runs (spin-polarised): from 13 s (28 atoms, 432 k-points) to 19 min (112 atoms, 108 k-points) on 16 vCPUs, summing to 40 min.", "r²SCAN single point (112 atoms, 108 k-points, spin-polarised): 14 min on 32 vCPUs (Intel Xeon).", "r²SCAN relaxation in a fixed cell, 13 runs (112 atoms, 3×3×3 k-mesh, spin-polarised): from 92 s to 22 min (both of those: 6 steps) on 16 vCPUs, summing to 88 min.", "Together these used 42 vCPU-hours.", "Its runs, timed or not, include those on the perfect crystal, but not any shared ones behind its elements' energies and its competing phases."]}}